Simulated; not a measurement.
{"formula": "Ag2(SH)Cl", "space_group": "P4mm", "property": "relaxed structure and formation energy", "method": {"name": "r²SCAN+rVV10", "program": "dft", "known_error": "On layered crystals in our tests, it missed measured formation enthalpies by 0.08 eV per atom and volumes by 1.9% on average. Its competing phases and elements may have used any of our builds. Put on one zero, their energies agreed within 0.13 meV per atom in nine of ten, but about one magnetic run in fifty ended in another state."}, "notes": ["The hull is built from a list of measured and predicted phases of these elements, in the same method. Most of those were relaxed by a learned potential and then loosely by DFT, which in a few left the potential's cell as it was.", "In our tests the cohesive energies of 22 transition metals missed by 0.4 eV per atom on average, and a compound carries its elements' errors in proportion.", "The formation energy leaves out zero-point energy, which matters with so much hydrogen.", "The formation energy is relative to fcc Ag, H₂ molecules, orthorhombic S₈ and Cl₂ molecules.", "Our list of phases has no other structure of this formula, so none was compared.", "r²SCAN+rVV10 puts Cu's and Ag's filled d levels too high, so such a compound's gap is typically 0.6 to 1.1 eV too narrow, and can close."], "caution": "Some of these results are doubtful; see the notes after them.", "structure": {"cell": {"a": 4.885, "c": 3.796}, "sites": [["Ag", "2c", 0.5, 0, 0], ["H", "1a", 0, 0, 0.4865], ["S", "1a", 0, 0, 0.1327], ["Cl", "1b", 0.5, 0.5, 0.6001]], "relaxed_in": "r²SCAN+rVV10", "before_relaxation": {"source": "a calculated one from the Alexandria database", "space_group": "P4mm", "cell": {"a": 4.856, "c": 4.692}, "sites": [["Ag", "2c", 0.5, 0, 0], ["H", "1a", 0, 0, 0.4261], ["S", "1a", 0, 0, 0.1386], ["Cl", "1b", 0.5, 0.5, 0.6768]]}}, "values": {"formation_energy_eV_per_atom": -0.32, "energy_above_hull_meV_per_atom": 37, "cohesive_energy_eV_per_atom": 2.93, "band_gap_eV": 1.51, "gap_is_direct": false, "least_direct_gap_eV": 2.98, "density_g_per_cm3": 5.21, "volume_Å3_per_atom": 18.11, "magnetic_order": "none", "dimensions_of_bonding": 2, "is_polar": true, "nearest_neighbours_Å": {"H–S": 1.34, "Ag–S": 2.49, "Ag–Cl": 2.88}, "neighbours": {"Ag": "2 S at 2.49 Å (157° apart) and 4 Cl (2 at 2.88 and 2 at 3.34 Å) [AgS₂Cl₄ octahedron, uneven bonds, angles 75 to 116°]", "H": "1 S at 1.34 Å, facing 1 S at 2.45 Å (S–H···S 180°)", "S": "1 H at 1.34 Å and 4 Ag at 2.49 Å", "Cl": "8 Ag (4 at 2.88 and 4 at 3.34 Å)"}, "shortest_distances_of_other_pairs_Å": {"Ag–Ag": 3.45}, "lowest_mixture_of_other_formulas": [{"formula": "Ag5S2Cl", "space_group": "Pna2_1", "share_of_atoms": 0.4, "formation_energy_eV_per_atom": -0.257, "structure_is_by_analogy": true}, {"formula": "AgCl", "space_group": "Fm-3m", "share_of_atoms": 0.3, "formation_energy_eV_per_atom": -0.673, "structure_is_from": "the Materials Project"}, {"formula": "H2S", "space_group": "Pbcm", "share_of_atoms": 0.3, "formation_energy_eV_per_atom": -0.175, "structure_is_from": "the Materials Project"}], "energy_above_that_mixture_meV_per_atom": 37}, "notes_on_the_results": {"notes": ["DFT reaches this structure both by itself and after a learned potential has taken the relaxation's first steps. No distortion of lower symmetry was looked for, except any that an order of spins or orbitals brings, so the crystal may be unstable against one.", "The crystal's relaxation moved far from the starting structure.", "Through its 2 S and 4 Cl, Ag shares faces with 4 Ag, edges with 4 Ag, and corners with 14 Ag (Ag–S/Cl–Ag 111 to 169°).", "The strongest bonds, judged by their lengths, form layers, and the shortest contact between those is H–S at 2.45 Å. Between atoms other than H it is Ag–Cl at 3.34 Å.", "No moments survive from a start with parallel spins.", "The band gap is indirect, from M to Γ. The least direct gap lies at a point near k = (0, 0, 0.05). Here k is in the reciprocal axes of the conventional cell."]}, "run_times": {"relaxation_and_ground_state": ["The learned potential PET-MAD, first guess at the structure, which DFT may not use (5 atoms): 16 s on 4 vCPUs (AMD EPYC).", "r²SCAN+rVV10 single point, 2 runs (5 atoms, spin-polarised): 12 s (96 k-points) and 12 s (5×5×5 k-mesh) on 4 vCPUs (Intel Xeon).", "r²SCAN+rVV10 relaxation, 4 runs (5 atoms): from 15 s (72 k-points, 6 steps) to 18 s (48 k-points, 7 steps) on 4 vCPUs (Intel Xeon), summing to 66 s.", "r²SCAN+rVV10 single point with band energies, 3 runs (5 atoms, 96 k-points): from 7 s (bands at 5 k-points) to 17 s (bands at 88 k-points) on 4 vCPUs (Intel Xeon), summing to 34 s.", "Together these used 9.3 vCPU-minutes."]}}